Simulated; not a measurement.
{"formula": "La3CuAu3", "space_group": "Imm2", "property": "orbital make-up of the electronic states", "method": {"name": "r²SCAN, with Löwdin's projections of the states", "program": "our DFT code", "known_error": "In our tests on 61 crystals, our DFT code and VASP agreed within 0.05 eV on a centre and 1 point on a share nine times in ten, but another choice of orbitals often changes a share by 10 to 60% of itself, and typically moves a centre by 0.1 eV, or by 0.3 for an early metal's d and 0.7 for a metal's p."}, "notes": ["Our DFT code projects the states on free atoms' orbitals, made orthogonal by Löwdin's method, and our own script averages over energy, so counts and shares are approximate.", "A shell's centre is the mean energy of the middle 80% of its filled states, over all its element's atoms, and its marks are the means around their 10% and 90% points. Its count includes its share of the bonds, so a formally empty shell has one too.", "Energies are from the Fermi level, and states are counted down to −12 eV, or −17 for La 5d. A shell may have gaps between its marks, so its centre is a mean and needn't be a level. Weight in a distant band can pull a mark far out, and the centre too.", "Densities of states are of both spins, and are converged to about 5%, except beside narrow peaks and in dips. Those at the Fermi level are averaged over about 0.1 eV, so beside a steep edge they take in its tail.", "The rest of the states lies in shells that aren't named, such as most elements' outer s, or in no orbital, as between the atoms. Most metals' empty p shells aren't projected on, so their neighbours' counts and shares take in part of that weight.", "The d shell of La is wide enough to take in part of the neighbours' states, so its weight in the filled states and at the Fermi level can be too high.", "The f shell of La is empty in the free atom, so its count is mixed in from other states, and its weight in the filled states and at the Fermi level depends much on the projection.", "These states are calculated without spin–orbit coupling, which would split Au 5d."], "values": {"filled_shells": {"La 5d": {"electrons_per_atom": 2.2, "centre_eV": -2.28, "lower_mark_eV": -5.6, "upper_mark_eV": -0.2}, "La 4f": {"electrons_per_atom": 0.2, "centre_eV": -2.23, "lower_mark_eV": -5.4, "upper_mark_eV": -0.1}, "Cu 3d": {"electrons_per_atom": 9.7, "centre_eV": -3.0, "lower_mark_eV": -4.2, "upper_mark_eV": -2.6}, "Au 5d": {"electrons_per_atom": 9.5, "centre_eV": -5.04, "lower_mark_eV": -5.8, "upper_mark_eV": -4.0}}, "states_at_the_fermi_level_per_eV_per_atom": 0.81, "mean_states_per_eV_per_atom_in_ranges_from_the_fermi_level": {"−1.5 to 0 eV": 0.53, "−0.3 to 0 eV": 0.73, "0 to 0.3 eV": 0.72, "0 to 1.5 eV": 1.07}, "shares_at_the_fermi_level_percent": {"La 5d": 65, "La 4f": 6, "Au 5d": 3, "Cu 3d": 1, "the rest": 24}, "states_at_the_fermi_level_per_eV_per_atom_of_its_element": {"La 5d": 1.23, "La 4f": 0.12, "Cu 3d": 0.063, "Au 5d": 0.053}}, "structure": {"cell": {"a": 4.002, "b": 4.571, "c": 19.759}, "sites": [["La", "2a", 0, 0, 0], ["La", "2a", 0, 0, 0.3607], ["La", "2b", 0, 0.5, 0.1785], ["Cu", "2b", 0, 0.5, 0.6119], ["Au", "2a", 0, 0, 0.5384], ["Au", "2a", 0, 0, 0.8331], ["Au", "2b", 0, 0.5, 0.7394]], "relaxed_in": "r²SCAN", "starting_structure": "a calculated one from the Alexandria database"}, "ground_state": {"method": "r²SCAN", "program": "our DFT code", "energy_above_hull_meV_per_atom": 32, "magnetic_order": "none"}, "notes_on_the_results": {"notes": ["Within 1.5 eV of the Fermi level the density of states, per eV and atom and averaged over about 0.1 eV, is highest (1.50) at +0.80 eV. Within 1.5 eV of the Fermi level it is lowest (0.29) at the lower end of that range."]}, "run_times": {"this_property": ["Our DFT code, r²SCAN single point with density of states (7 atoms, 9×9×9 k-mesh, 17×17×17 k-mesh for the density of states): 95 s on 16 vCPUs (AMD EPYC)."]}}